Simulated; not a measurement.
{"material": "amorphous Ti₆₇Nb₁₇Ga₉Zr₇ oxide", "nominal_atomic_percent": {"Ga": 2.96, "Nb": 5.59, "O": 67.11, "Ti": 22.04, "Zr": 2.3}, "how_its_cells_were_made": "The learned potential PET-MAD-S 1.6 cooled 6 melts of about 99 atoms (starting temperature 3000 to 3200 K) at 66 to 71 K/ps, with its pressure corrected to DFT's, to 45% of their starting temperature, and then to 300 K in a few ps. VASP, in r²SCAN+rVV10 without spin, then relaxed each glass's atoms and volume at 0 K. Springs kept the hot anions from pairing. So fast a quench leaves more disorder than a real glass has, and the composition may really crystallise or unmix.", "cell": "Number 5 of 6. One cell's values scatter about the glass's.", "atoms_in_the_cell": {"Ga": 3, "Nb": 5, "O": 67, "Ti": 22, "Zr": 3}, "structure": {"method": "A learned potential's quench, last relaxed in r²SCAN+rVV10 by our DFT code.", "cubic_cell_side_angstrom": 10.562, "positions_angstrom": {"Ga": [[3.16, 4.87, 3.43], [9.82, 4.17, 2.43], [7.95, 0.44, 1.62]], "Nb": [[7.99, 4.66, 5.4], [9.91, 9.8, 4.15], [8.66, 0.21, 8.51], [3.5, 6.71, 10.15], [9.72, 7.81, 7.89]], "O": [[10.1, 9.81, 7.31], [0.19, 8.13, 4.29], [1.48, 9.95, 3.22], [2.57, 8.11, 9.26], [3.36, 8.36, 3.69], [9.59, 4.34, 6.38], [5.9, 2.32, 7.61], [3.2, 4.01, 1.82], [5.62, 10.28, 6.39], [0.07, 8.59, 9.69], [7.45, 4.84, 7.67], [9.35, 10.15, 2.47], [6.33, 7.95, 7.02], [6.78, 0.42, 9.07], [4.79, 4.64, 7.4], [9.56, 6.35, 9.23], [8.82, 2.63, 1.6], [4.37, 6.96, 8.25], [8.89, 0.7, 10.41], [8.73, 7.73, 0.79], [5.73, 8.58, 4.28], [0.88, 7.55, 7.21], [7.93, 5.01, 0.86], [0.83, 0.41, 0.71], [6.77, 9.69, 0.9], [1.7, 5.98, 0.0], [1.87, 6.13, 3.25], [1.84, 1.95, 2.83], [0.02, 0.8, 5.05], [10.28, 1.59, 8.4], [0.49, 3.77, 1.1], [9.45, 3.7, 9.34], [8.11, 1.05, 6.93], [5.0, 1.54, 4.86], [10.55, 3.48, 3.96], [3.41, 2.57, 7.96], [7.11, 0.82, 3.35], [6.62, 5.98, 5.6], [8.33, 9.57, 5.16], [10.07, 6.06, 1.91], [1.2, 8.21, 1.27], [4.56, 2.0, 10.13], [1.72, 0.05, 8.61], [8.76, 7.24, 6.46], [6.41, 1.49, 1.02], [8.37, 4.9, 3.52], [2.9, 6.03, 6.12], [1.83, 2.53, 10.03], [4.15, 0.33, 2.85], [3.94, 7.32, 1.23], [3.62, 8.76, 6.53], [4.7, 5.87, 3.6], [2.41, 0.33, 5.86], [6.77, 6.5, 9.36], [8.23, 8.9, 8.81], [2.73, 3.61, 4.74], [7.19, 3.07, 5.32], [1.34, 4.6, 7.99], [1.14, 2.52, 6.52], [5.96, 3.42, 2.58], [3.84, 4.81, 9.87], [4.33, 0.03, 8.59], [6.6, 3.67, 9.91], [5.45, 8.75, 9.7], [8.08, 7.44, 3.74], [3.21, 10.41, 0.34], [6.44, 7.15, 1.63]], "Ti": [[7.06, 3.32, 1.18], [2.35, 0.41, 2.07], [6.45, 1.46, 6.21], [10.49, 3.53, 7.72], [8.05, 5.03, 9.45], [8.18, 6.52, 2.23], [1.63, 7.87, 3.13], [7.28, 8.09, 5.28], [1.18, 2.37, 4.47], [2.68, 7.37, 7.23], [5.08, 3.37, 8.85], [7.0, 8.04, 0.04], [3.11, 1.29, 9.21], [0.92, 0.57, 6.9], [5.55, 0.17, 10.28], [5.03, 9.05, 7.82], [10.54, 7.08, 0.39], [6.05, 6.1, 7.49], [2.21, 4.13, 0.4], [1.54, 9.56, 10.21], [5.6, 1.63, 3.08], [4.9, 7.46, 2.96]], "Zr": [[4.1, 10.11, 4.91], [10.37, 2.12, 0.03], [2.84, 4.1, 6.72]]}}, "density": {"method": "The volume that VASP's r²SCAN+rVV10 gave after the learned potential's quench.", "known_error": "It was 4% from the measured density (root mean square) in 45 oxide glasses and dense films.", "g_per_cm3": 4.33}, "thermal_conductivity": {"method": "Calculated by the harmonic theory of Allen and Feldman, in r²SCAN+rVV10 without spin, by our plane-wave PAW DFT code. That relaxed the cell's atoms again at its volume, to 0.003 eV/Å, and found its force constants by perturbation theory, at 500 eV and Γ. They were interpolated to 4×4×4 wavevectors, with the long-ranged forces of the Born charges. A mode's diffusivity sums its couplings to the others by the heat flux, and we gave that sum's delta function a Gaussian's standard deviation of 1.2 meV, which is four spacings of the lower half of the modes. The modes have Bose–Einstein statistics, and the structure is frozen at every temperature. Anharmonicity, the long free paths of sound waves, any electrons' heat and a film's interfaces are left out.", "known_error": "It usually reads low, and it failed its check on films. For about 55 bulk oxide glasses at room temperature, it gave a median 0.8 of the measured value, and 0.65 to 1.1 for eight in ten. About a quarter of those were measured as diffusivities, which we multiplied by our own heat capacities. For 19 oxide and nitride films the median was 0.8 too, but that range was 0.5 to 1.6, and it predicted the changes between one laboratory's films no better than assuming none. In–Zn and In–Ga–Zn oxides read 0.45 to 0.75, and no oxide of Hf or Zr could be checked. Other temperatures are nearly unchecked, and the cold values can be much lower still, as Si₃N₄'s was at 100 K.", "at_300_k_w_per_m_k": 1.09, "along_x_y_and_z_at_300_k_w_per_m_k": [1.14, 1.12, 1.02], "by_temperature_w_per_m_k": {"100 K": 0.498, "150 K": 0.727, "200 K": 0.891, "250 K": 1.01, "300 K": 1.09, "400 K": 1.2, "500 K": 1.26, "600 K": 1.3}}, "dielectric_response": {"method": "Perturbation theory in r²SCAN+rVV10 by our DFT code, on a shifted 2×2×2 mesh, with the ions' part from the harmonic modes at Γ. One soft mode can dominate that part in a cell.", "known_error": "These weren't themselves checked against measurements. In 356 oxide cells both constants were a median 2% above those of a method in VASP, whose static constant erred by about 25% against measured oxides. That one was 1.6 to 1.8 times too high for five of nine films with much La or Zr, and only 0.4 to 0.6 of the four highest measured constants, those of Nb₂O₅, SrTa₂O₆, LaLuO₃ and a bismuth borate.", "electronic_dielectric_constant": 5.19, "static_dielectric_constant": 29.7, "mean_born_charges_e": {"Ga": 3.7, "Nb": 5.94, "O": -2.56, "Ti": 5.19, "Zr": 5.54}}, "run_times": ["r²SCAN+rVV10 relaxation, perturbation theory with a field and Allen–Feldman sums in our DFT code (100 atoms): 470 s on 16 vCPUs (AMD EPYC)."]}